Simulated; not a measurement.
{"formula": "Eu2In", "space_group": "Pnma", "property": "surface energy and work function", "of": {"face": "(1 0 1)", "termination": "Eu, with In at 0.37 Å and 2 Eu at 0.92 Å beneath it as cut"}, "method": {"name": "r²SCAN on a slab", "program": "dft", "known_error": "In our r²SCAN tests on four faces of Fe and Ni, work functions were 0.25 to 1.0 eV too low, and Fe's mean surface energy matched measurement; other magnets' are untested."}, "notes": ["The slab was started in the crystal's magnetic order, and no other was tried at the face.", "The surface stress is rough: in our test on one face of a metal, it went from 0.8 to 1.9 N/m with the mesh and the thickness.", "The moments are sizes, for each element's outermost atoms, however deep those lie. Each is within a sphere whose radius is about 0.4 of its atom's shortest bond, so a change in that bond at the face changes the value by that alone.", "The cut breaks 14.6 Eu–In (3.31 to 3.84 Å) and 11.6 Eu–Eu (3.73 to 3.96 Å) bonds per nm², for the two new faces together.", "The slab is bare and stoichiometric. A learned potential (PET-OMat) chose its cut and starting positions, from which r²SCAN relaxed it, with its middle held. A reconstruction may have been missed, and no other thickness was tried.", "The remaining notes are on the crystal's structure and ground state.", "r²SCAN puts Eu's filled 4f levels too high, which narrows the gap of a compound of divalent Eu or closes it, and its volume can be 5% too small.", "r²SCAN can choose the wrong magnetic order in a metal."], "caution": "The crystal's structure or ground state is in some doubt; see the notes after the results.", "structure": {"cell": {"a": 7.241, "b": 5.487, "c": 10.211}, "sites": [["Eu", "4c", 0.0239, 0.25, 0.2067], ["Eu", "4c", 0.1886, 0.25, 0.577], ["In", "4c", 0.2263, 0.25, 0.9004]], "relaxed_in": "r²SCAN", "starting_structure": "a measured one from the Crystallography Open Database", "slab": {"atoms": 24, "thickness_A": 11.8, "surface_cell": {"a": 5.49, "b": 12.52, "gamma": 90.0}}}, "values": {"surface_energy_J_per_m2": 0.67, "work_function_eV": 2.95, "tensile_surface_stress_averaged_over_directions_N_per_m": 0.2, "outer_atoms_move_out_from_slab_middle_A": {"Eu": -0.17}, "moment_within_spheres_of_topmost_atoms_μB": {"Eu": 7.07}, "their_moment_within_spheres_in_the_crystal_μB": {"Eu": 6.94}}, "ground_state": {"method": "r²SCAN", "program": "dft", "energy_above_hull_meV_per_atom": 0, "magnetic_order": "antiferromagnetic"}, "notes_on_the_results": {"notes": ["Another cut of this face gives 0.7 J/m².", "The remaining notes are on the crystal's structure and ground state.", "Its volume ends 5% smaller than in the measured structure from which it began, which is beyond the usual error.", "Learned potentials relaxed some other structures of this formula and put them higher, and DFT didn't calculate them, so one may still be lower."]}, "run_times": {"this_property": ["The learned potential PET-OMat, first guess at the structure, which DFT may not use (12 atoms): 13 s on 4 vCPUs (AMD EPYC).", "The learned potential PET-OMat, screening and relaxations of candidate slabs, 4 runs (at most 96 atoms): from 31 s (1 face) to 4.8 min (14 faces) on 16 vCPUs (AMD EPYC), summing to 7.6 min.", "r²SCAN relaxation in a fixed cell, 5 runs (24 atoms, spin-polarised, cell with vacuum): from 2.2 min (35 k-points, 5 steps) to 4.6 min (28 k-points, 8 steps) on 16 vCPUs (AMD EPYC), summing to 15 min.", "r²SCAN single point, 8 runs (spin-polarised): from 89 s (12 atoms, 540 k-points) to 3.6 min (24 atoms, 50 k-points, cell with vacuum) on 16 vCPUs (AMD EPYC), summing to 20 min.", "Together these used 12 vCPU-hours.", "These runs were for 5 cuts of its faces together."]}}